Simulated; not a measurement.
{"formula": "Sr2AmO4", "space_group": "Pbam", "property": "refractive index and optical absorption", "method": {"name": "r²SCAN by independent particles, moved to HSE06's gap, without excitons, local fields, phonons or spin–orbit coupling", "program": "dft", "known_error": "We have no test on magnets, and in our tests on 54 other crystals with direct gaps over 1.2 eV, it missed the refractive index measured below the gap by 3% on average."}, "notes": ["Spin–orbit coupling, which is left out, splits a partly filled f shell, and may change the gap and this spectrum markedly.", "The onsets share the error of HSE06's gap. We have no test on such magnets, and in our tests on four magnetic dioxides of actinides HSE06 missed the measured gap by 0.3 eV on average.", "The remaining notes are on the crystal's structure and ground state.", "Nearly all the compounds of Am from which the hull is built are copies of like elements' compounds, so a missing competing phase is likelier than usual.", "A partly filled 5f shell has several states in r²SCAN, and a calculation can end in one that is up to 0.1 eV per atom above the lowest, with another gap and another ranking of the magnetic orders. In our tests against measurement, r²SCAN bound trivalent americium too weakly, by about 0.8 eV for each Am atom, and tetravalent by 0.4. So it can make americium divalent where it really isn't.", "r²SCAN puts the filled 5f levels of americium too high and the empty ones too low, so the real gap may be much wider than r²SCAN's, as it was by 1.5 to 2 eV in our tests of three dioxides.", "With spin–orbit coupling a gap in r²SCAN is usually too narrow, so it needn't be nearer the real one than the gap without.", "r²SCAN can choose the wrong magnetic order, or give one to a crystal that really has none."], "caution": "Some of these results are doubtful; see the notes after them.", "structure": {"cell": {"a": 6.102, "b": 10.221, "c": 3.609}, "sites": [["Sr", "4g", 0.0658, 0.3201, 0], ["Am", "2b", 0, 0, 0.5], ["O", "4g", 0.2221, 0.0459, 0], ["O", "4h", 0.141, 0.8072, 0.5]], "relaxed_in": "r²SCAN", "starting_structure": "a guess, made by putting other elements into another crystal's structure, with its cell estimated from like compounds, by learned potentials and a fit to DFT's volumes"}, "values": {"refractive_index_at_long_wavelengths": 1.94, "electronic_permittivity": 3.77, "refractive_index_at_589_nm": 1.98, "refractive_index_at_589_nm_by_polarisation": {"along a": 1.94, "along b": 2.0, "along c": 2.0}, "birefringence_at_long_wavelengths": 0.055, "birefringence_at_589_nm": 0.062, "abbe_number": 30, "onset_of_direct_absorption_at_1_per_μm_eV": 3.4, "onset_above_band_gap_eV": 0.6, "onset_of_direct_absorption_at_10_per_μm_eV": 5.04, "direct_absorption_at_589_nm_per_μm": 0, "efficiency_of_an_ideal_solar_cell_0.5_μm_thick_by_direct_absorption_percent": 1.7}, "ground_state": {"method": "r²SCAN", "program": "dft", "energy_above_hull_meV_per_atom": 0, "magnetic_order": "antiferromagnetic"}, "notes_on_the_results": {"notes": ["Every transition is moved up by 1.94 eV, which makes the least direct gap 2.84 eV, as in HSE06. The band gap in HSE06 is 2.80 eV, and without phonons nothing is absorbed between the two.", "The transition across r²SCAN's least direct gap is forbidden or nearly so: its Kane energy 2|p|²/m is under 0.01 eV. No transition at that point up to 3.0 eV higher has a mean Kane energy of 1 eV.", "Direct absorption that is under 1 per μm, but can still matter in a thick piece, begins at the least direct gap of 2.84 eV.", "The polarisations' onsets lie close together: their spread, from where one reaches 1 per μm to where all do, is 0.07 eV.", "Up to 10 eV, the mean ε₂, smoothed by 0.1 eV, has peaks of 0.33 at 3.5 eV, 2.5 at 5.6 eV, 3.2 at 6.5 eV and 3.5 at 8.1 eV.", "Sunlight (AM1.5G) offers 3.1 mA/cm² above the band gap of 2.80 eV, of which a film 500 nm thick on a mirror, with no reflection at its front, absorbs 0.7. With only the radiative loss of a perfect absorber with that gap, a film's efficiency would be 1.7%. That is as uncertain as the absorption near the edge.", "The shift exceeds the gap that it corrects, so the strength of the absorption near the edge is uncertain. Where that absorption is strong, the index is uncertain too, even at long wavelengths. In a magnet one shift for all transitions is crude, and those within an ion's own shell, which colour many such crystals, are missing. With Am, spin–orbit coupling could lower the edge by anything from almost nothing to about 1.2 eV, and no value from this spectrum is corrected for that. If p, d or f levels of Am form a band edge, spin–orbit coupling mixes them, which can brighten a weak or forbidden transition, though not one that parity forbids. r²SCAN misplaces the f levels of Am, so the transitions from or to them are unreliable.", "The remaining notes are on the crystal's structure and ground state.", "The ground state's moments on americium are the spins alone, without the orbital moments that spin–orbit coupling brings. The real moments on americium, and their order, may be quite different, or they may vanish."]}, "run_times": {"this_property": ["HSE06 single point with band energies, 2 runs (28 atoms, 18 k-points, bands at 4 k-points, spin-polarised): 6.7 to 9.9 min each on 16 vCPUs.", "PBEsol+U single point, 2 runs (28 atoms, 8 k-points, spin-polarised): 10 to 13 s each on 4 vCPUs (AMD EPYC).", "PBEsol+U search for the lowest filling of the orbitals (28 atoms, 8 k-points, spin-polarised, light settings): 4.2 min on 4 vCPUs (Intel Xeon).", "r²SCAN single point with independent-particle optics, 2 runs (28 atoms, 192 k-points, spin-polarised): 2.5 min (1 k-point for the optics, 125 empty bands) and 88 min (180 empty bands, k·p interpolation between the k-points) on 16 vCPUs (Intel Xeon).", "Together these used 29 vCPU-hours."]}}